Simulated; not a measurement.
{"formula": "ScNiRu", "space_group": "Imma", "property": "electric field gradients and quadrupole couplings", "method": {"name": "r²SCAN", "program": "our DFT code", "known_error": "In our tests on 74 crystals, 83 quadrupole couplings of various elements lay typically 10% from the measured ones, and within 25% four times in five, though small ones can be far off."}, "notes": ["The gradients are for atoms at rest. Vzz is the tensor's principal value of largest size. A coupling is the size of eQVzz/h, for the isotope's tabulated quadrupole moment Q (Stone, IAEA, INDC(NDS)-0833, 2021).", "The gradient at Ni is less sure than the known error says. In our repeats of gradients over 0.3 × 10²¹ V/m² that passed our other checks, our DFT code's and VASP's sizes differed by over a quarter at 17 of 48 sites of Ni and 12 of 44 of Ir, against 4% of all others."], "caution": "Some of these results are doubtful; see the notes after them.", "structure": {"cell": {"a": 4.893, "b": 4.953, "c": 7.326}, "sites": [["Sc", "4e", 0, 0.25, 0.6268], ["Ni", "4c", 0.25, 0.25, 0.25], ["Ru", "4a", 0, 0, 0]], "relaxed_in": "r²SCAN", "starting_structure": "a calculated one, made by putting other elements into a structure from the Materials Project or the Crystallography Open Database and relaxing it with the learned potential PET-OMat"}, "values": {"sites": {"Sc": {"Vzz_1e21_V_per_m2": -1.07, "asymmetry": 0.05, "Vzz_axis": "along a", "isotope": "45Sc", "quadrupole_coupling_size_MHz": 5.71, "highest_NQR_line_MHz": 1.22}, "Ni": {"Vzz_1e21_V_per_m2": -2.71, "asymmetry": 0.04, "isotope": "61Ni", "quadrupole_coupling_size_MHz": 10.6, "highest_NQR_line_MHz": 5.31}, "Ru": {"Vzz_1e21_V_per_m2": -6.45, "asymmetry": 0.72, "isotope": "101Ru", "quadrupole_coupling_size_MHz": 71.7, "highest_NQR_line_MHz": 19.9}}}, "ground_state": {"method": "r²SCAN", "program": "our DFT code", "energy_above_hull_meV_per_atom": 0, "magnetic_order": "none"}, "notes_on_the_results": {"notes": ["At Ni and Ru, a coarser mesh of k-points may change the gradient by up to a quarter, or by 0.04 × 10²¹ V/m² where it is small."]}, "run_times": {"this_property": ["Our DFT code, r²SCAN single point with electric field gradients (6 atoms, 4,608 k-points): 21 s on 16 vCPUs (AMD EPYC).", "Our DFT code, r²SCAN single point with electric field gradients (6 atoms, 1,944 k-points): 32 s on 4 vCPUs (AMD EPYC).", "Together these used 7.7 vCPU-minutes."]}}